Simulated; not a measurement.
{"material": "amorphous Hf₈₀Al₂₀ oxynitride with 50% N", "nominal_atomic_percent": {"Al": 7.94, "Hf": 31.75, "N": 30.16, "O": 30.16}, "how_its_cells_were_made": "The learned potential PET-MAD-S 1.6 cooled 6 melts of about 99 atoms (starting temperature 3900 to 4500 K) at 86 to 99 K/ps, with its pressure corrected to DFT's, to 45% of their starting temperature, and then to 300 K in a few ps. VASP, in r²SCAN+rVV10 without spin, then relaxed each glass's atoms and volume at 0 K. Springs kept the hot anions from pairing. So fast a quench leaves more disorder than a real glass has, and the composition may really crystallise or unmix.", "cell": "Number 5 of 6. One cell's values scatter about the glass's.", "atoms_in_the_cell": {"Al": 7, "Hf": 31, "N": 29, "O": 29}, "structure": {"method": "A learned potential's quench, last relaxed in r²SCAN+rVV10 by our DFT code.", "cubic_cell_side_angstrom": 10.695, "positions_angstrom": {"Al": [[2.83, 1.39, 9.84], [0.34, 1.25, 6.36], [1.82, 3.47, 8.46], [8.76, 7.04, 7.07], [8.7, 4.01, 9.99], [7.44, 4.33, 6.84], [8.57, 9.03, 4.52]], "Hf": [[5.44, 0.04, 9.81], [10.61, 6.93, 9.75], [4.22, 2.97, 1.48], [5.55, 7.55, 7.96], [8.8, 7.13, 2.36], [9.26, 4.29, 3.5], [3.72, 7.39, 10.48], [4.83, 1.58, 7.11], [5.97, 8.94, 1.98], [5.06, 4.47, 8.94], [2.22, 9.72, 8.53], [9.89, 9.46, 7.6], [8.07, 1.66, 5.09], [0.0, 1.02, 10.59], [8.3, 8.96, 10.29], [10.66, 10.48, 3.32], [10.32, 4.31, 6.55], [3.16, 10.54, 1.55], [4.1, 4.53, 5.9], [6.65, 6.84, 4.97], [2.15, 6.81, 7.38], [8.32, 1.53, 8.53], [7.87, 1.41, 1.53], [0.91, 4.69, 1.05], [1.66, 3.0, 3.71], [4.73, 1.15, 4.05], [3.62, 8.96, 4.88], [6.45, 5.71, 0.76], [3.9, 5.83, 2.92], [0.75, 6.5, 4.63], [0.96, 7.84, 1.92]], "N": [[8.93, 7.73, 8.8], [4.52, 9.88, 3.15], [8.75, 2.25, 10.55], [6.94, 10.38, 0.79], [10.11, 5.04, 10.39], [1.76, 10.55, 10.37], [1.56, 9.74, 2.43], [8.55, 3.71, 5.52], [1.85, 6.67, 0.39], [0.84, 8.16, 8.33], [1.39, 2.57, 10.0], [3.78, 0.43, 8.48], [0.03, 5.99, 2.59], [6.16, 1.37, 5.46], [5.13, 5.59, 4.52], [10.37, 6.32, 6.42], [9.39, 10.56, 9.34], [7.23, 8.27, 3.48], [5.34, 6.38, 9.74], [4.21, 1.27, 0.33], [0.37, 4.31, 4.67], [9.24, 0.98, 6.73], [10.19, 8.42, 3.68], [3.54, 8.07, 8.54], [2.7, 4.26, 2.41], [9.94, 8.11, 0.7], [8.52, 8.67, 6.26], [7.1, 6.16, 6.95], [6.35, 1.34, 8.51]], "O": [[5.35, 4.59, 1.93], [4.34, 9.22, 0.42], [3.52, 3.21, 7.84], [0.22, 3.15, 2.25], [1.33, 5.14, 8.25], [0.68, 1.24, 4.6], [5.8, 3.68, 7.05], [6.38, 9.02, 9.04], [3.03, 1.6, 2.7], [8.36, 6.03, 4.17], [7.3, 7.59, 0.88], [2.04, 8.1, 5.77], [8.14, 5.22, 1.79], [4.88, 7.09, 1.65], [0.98, 10.53, 7.13], [3.93, 3.96, 10.41], [9.79, 0.51, 1.64], [3.76, 0.07, 5.64], [8.4, 2.49, 3.17], [4.15, 5.77, 7.53], [6.91, 4.34, 10.02], [0.89, 2.75, 7.1], [2.42, 5.55, 5.6], [2.53, 7.27, 3.4], [8.64, 3.69, 8.14], [8.64, 0.01, 4.0], [5.15, 8.12, 5.9], [3.58, 2.77, 4.99], [5.82, 1.93, 2.46]]}}, "density": {"method": "The volume that VASP's r²SCAN+rVV10 gave after the learned potential's quench.", "known_error": "It was 4% from the measured density (root mean square) in 45 oxide glasses and dense films.", "g_per_cm3": 8.95}, "thermal_conductivity": {"method": "Calculated by the harmonic theory of Allen and Feldman, in r²SCAN+rVV10 without spin, by our plane-wave PAW DFT code. That relaxed the cell's atoms again at its volume, to 0.003 eV/Å, and found its force constants by perturbation theory, at 500 eV and Γ. They were interpolated to 4×4×4 wavevectors, with the long-ranged forces of the Born charges. A mode's diffusivity sums its couplings to the others by the heat flux, and we gave that sum's delta function a Gaussian's standard deviation of 1.3 meV, which is four spacings of the lower half of the modes. The modes have Bose–Einstein statistics, and the structure is frozen at every temperature. Anharmonicity, the long free paths of sound waves, any electrons' heat and a film's interfaces are left out.", "known_error": "It usually reads low, and it failed its check on films. For about 55 bulk oxide glasses at room temperature, it gave a median 0.8 of the measured value, and 0.65 to 1.1 for eight in ten. About a quarter of those were measured as diffusivities, which we multiplied by our own heat capacities. For 19 oxide and nitride films the median was 0.8 too, but that range was 0.5 to 1.6, and it predicted the changes between one laboratory's films no better than assuming none. In–Zn and In–Ga–Zn oxides read 0.45 to 0.75, and no oxide of Hf or Zr could be checked. Other temperatures are nearly unchecked, and the cold values can be much lower still, as Si₃N₄'s was at 100 K.", "at_300_k_w_per_m_k": 0.759, "along_x_y_and_z_at_300_k_w_per_m_k": [0.703, 0.789, 0.785], "by_temperature_w_per_m_k": {"100 K": 0.369, "150 K": 0.505, "200 K": 0.614, "250 K": 0.697, "300 K": 0.759, "400 K": 0.839, "500 K": 0.885, "600 K": 0.913}}, "dielectric_response": {"method": "Perturbation theory in r²SCAN+rVV10 by our DFT code, on a shifted 2×2×2 mesh, with the ions' part from the harmonic modes at Γ. One soft mode can dominate that part in a cell.", "known_error": "These weren't themselves checked against measurements. In 356 oxide cells both constants were a median 2% above those of a method in VASP, whose static constant erred by about 25% against measured oxides. That one was 1.6 to 1.8 times too high for five of nine films with much La or Zr, and only 0.4 to 0.6 of the four highest measured constants, those of Nb₂O₅, SrTa₂O₆, LaLuO₃ and a bismuth borate.", "electronic_dielectric_constant": 5.49, "static_dielectric_constant": 21.2, "mean_born_charges_e": {"Al": 2.83, "Hf": 4.77, "N": -3.16, "O": -2.62}}, "run_times": ["r²SCAN+rVV10 relaxation, perturbation theory with a field and Allen–Feldman sums in our DFT code (96 atoms): 771 s on 16 vCPUs (AMD EPYC)."]}